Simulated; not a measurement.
{"formula": "Ti12In3Ga", "space_group": "P4/mmm", "property": "electric field gradients and quadrupole couplings", "method": {"name": "r²SCAN", "program": "dft", "known_error": "In our tests on 74 crystals, none a known magnet or with a U, 83 quadrupole couplings lay typically 10% from the measured ones, but small ones can be far off, and in four salts with nearly degenerate d orbitals Fe's Mössbauer splittings were mostly 1.6 to 3 times too large."}, "notes": ["The gradients are for atoms at rest. Vzz is the tensor's principal value of largest size. A coupling is the size of eQVzz/h, for the isotope's tabulated quadrupole moment Q (Stone, IAEA, INDC(NDS)-0833, 2021). A site's number counts its element's sites in the structure's order.", "Spin–orbit coupling is left out, which can move the gradients at and beside In. In our tests it moved some heavy elements' by next to nothing, and Bi's in Bi₂Se₃ by over half.", "The gradients are those of the magnetic state, whose order, uneven filling of the orbitals or slight distortion can give a site a gradient or an asymmetry that the structure's symmetry forbids. Where it makes a site's atoms differ, the largest is given. An NQR line leaves out the hyperfine field of that order, which would split it.", "The remaining notes are on the crystal's structure and ground state.", "r²SCAN can give a metal moments that are too large, or that the real one lacks, and can choose the wrong order."], "values": {"sites": {"Ti1": {"Vzz_1e21_V_per_m2": -1.58, "asymmetry": 0.0, "isotope": "49Ti", "quadrupole_coupling_size_MHz": 9.42, "highest_NQR_line_MHz": 2.02}, "Ti2": {"Vzz_1e21_V_per_m2": -1.69, "asymmetry": 0.0, "isotope": "49Ti", "quadrupole_coupling_size_MHz": 10.1, "highest_NQR_line_MHz": 2.17}, "Ti3": {"Vzz_1e21_V_per_m2": -1.3, "asymmetry": 0.0, "isotope": "49Ti", "quadrupole_coupling_size_MHz": 7.76, "highest_NQR_line_MHz": 1.66}, "Ti4": {"Vzz_1e21_V_per_m2": -1.29, "asymmetry": 0.29, "isotope": "49Ti", "quadrupole_coupling_size_MHz": 7.7, "highest_NQR_line_MHz": 1.64}, "Ti5": {"Vzz_1e21_V_per_m2": -1.54, "asymmetry": 0.24, "isotope": "49Ti", "quadrupole_coupling_size_MHz": 9.22, "highest_NQR_line_MHz": 1.96}, "In1": {"Vzz_1e21_V_per_m2": -0.18, "asymmetry": 0.0, "isotope": "115In", "quadrupole_coupling_size_MHz": 3.36, "highest_NQR_line_MHz": 0.56}, "In2": {"Vzz_1e21_V_per_m2": 0.11, "asymmetry": 0.0, "isotope": "115In", "quadrupole_coupling_size_MHz": 2.12, "highest_NQR_line_MHz": 0.354}, "Ga": {"Vzz_1e21_V_per_m2": -0.32, "asymmetry": 0.0, "Vzz_axis": "along c", "isotope": "69Ga", "quadrupole_coupling_size_MHz": 1.32, "highest_NQR_line_MHz": 0.659}}}, "structure": {"cell": {"a": 4.18, "c": 16.681}, "sites": [["Ti", "1a", 0, 0, 0], ["Ti", "1b", 0, 0, 0.5], ["Ti", "2g", 0, 0, 0.2568], ["Ti", "4i", 0, 0.5, 0.1279], ["Ti", "4i", 0, 0.5, 0.3829], ["In", "1c", 0.5, 0.5, 0], ["In", "2h", 0.5, 0.5, 0.2551], ["Ga", "1d", 0.5, 0.5, 0.5]], "relaxed_in": "r²SCAN", "starting_structure": "a calculated one from the Alexandria database"}, "ground_state": {"method": "r²SCAN", "program": "dft", "energy_above_hull_meV_per_atom": 12, "magnetic_order": "ferromagnetic"}, "notes_on_the_results": {"notes": ["At Ti1, Ti2, Ti3, Ti4, Ti5, In1 and In2, a coarser mesh of k-points may change the gradient by up to a quarter, or by 0.04 × 10²¹ V/m² where it is small."]}, "run_times": {"this_property": ["r²SCAN single point with electric field gradients, 4 runs (16 atoms, spin-polarised): from 57 s to 9.3 min (both of those: 288 k-points) on 16 vCPUs (AMD EPYC), summing to 14 min.", "r²SCAN single point (16 atoms, 726 k-points, spin-polarised): 2.7 min on 16 vCPUs (AMD EPYC).", "Together these used 4.6 vCPU-hours."]}}